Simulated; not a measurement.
{"formula": "SrCuBiSb", "space_group": "P4/nmm", "property": "optical response and colour of a metal", "method": {"name": "r²SCAN+rVV10", "program": "dft", "known_error": "In our tests on 21 metals, its reflectance near 633 nm missed the measured one by 4 percentage points in the median, but by 19 to 28 in copper, TiN and AuAl₂, and in an earlier test by 38 in VN."}, "notes": ["The spectrum is that of independent particles, without local fields or spin–orbit coupling. The free electrons' damping isn't calculated, but taken as 0.1 eV. The transitions between bands are smeared by 0.1 eV, and their lifetimes, which would smooth peaks and dips, are left out.", "r²SCAN+rVV10 puts the filled d bands of Cu too high, so any transitions from them begin too low, in a true metal by some tenths of an eV.", "The lowest plasmon is taken as the first energy at which ε₁ rises through zero with an ε₂ under 2, or under 5 if that zero is sharp. The strongest peak of energy loss can lie far higher."], "values": {"unscreened_plasma_energy_of_free_electrons_eV": 5.2, "least_unscreened_plasma_energy_over_polarisations_eV": 1.97, "polarisation_of_plasmon_and_onset": "across c", "lowest_plasmon_eV": 2.44, "interband_onset_eV": null, "width_of_clear_window_above_plasmon_eV": 0.0, "reflectance_percent": {"450 nm": 27, "550 nm": 43, "633 nm": 58, "650 nm": 61}, "permittivity_at_633_nm": {"ε1": -0.95, "ε2": 3.6}, "dip_in_reflectance": {"wavelength_nm": 480, "reflectance_percent": 21}, "interband_ε2": {"0.5 eV": 55, "0.75 eV": 23, "1 eV": 9.4, "1.25 eV": 3.4, "1.5 eV": 1.9, "2 eV": 3.6, "3 eV": 11, "5 eV": 6.9}, "plasmonic_quality_−ε1/ε2_at_633_nm": 0.27, "colour_CIELAB": {"L*": 71, "a*": 13, "b*": 20, "C*": 24}, "sunlight_absorbed_by_an_opaque_piece_percent": 40, "daylight_through_a_10_nm_film_percent": 59, "width_of_hyperbolic_range_eV": 0.71, "absorption_of_a_small_sphere_in_water_um2_per_um3": {"400 to 700 nm": 24, "700 to 1350 nm": 5.1}, "mean_interband_ε2_from_800_to_2500_nm": 14}, "structure": {"origin_choice": 2, "cell": {"a": 4.489, "c": 10.696}, "sites": [["Sr", "2c", 0.25, 0.25, 0.2361], ["Cu", "2a", 0.75, 0.25, 0], ["Bi", "2b", 0.75, 0.25, 0.5], ["Sb", "2c", 0.25, 0.25, 0.8713]], "relaxed_in": "r²SCAN+rVV10", "starting_structure": "a calculated one from the Alexandria database"}, "ground_state": {"method": "r²SCAN+rVV10", "program": "dft", "energy_above_hull_meV_per_atom": 52, "magnetic_order": "none"}, "notes_on_the_results": {"notes": ["A reflectance is a flat surface's at normal incidence, and the colour is that of its mirror reflection in daylight. They and ε are means over polarisations. The film is free-standing, and the sunlight is AM1.5G. The sphere is far smaller than the wavelength, and a value for a range is a mean over photon energy. The dip is the lowest clear local minimum from 390 to 750 nm, and its place is only rough.", "The crystal is so anisotropic that the film is calculated from the whole tensor of ε, and not from its mean. The film's value is the daylight that passes through flat grains which are much wider than the wavelength, averaged over all their orientations, for unpolarised light that falls face on. A single crystal 10 nm thick would pass 54 to 67%, depending on its orientation. A film whose grains are far smaller than its thickness would pass 58%, by Bruggeman's effective medium. We haven't tested either model of the grains against a measured film, and grains of a size between them can give a value outside both.", "The free electrons' plasma energy is 5.20 eV (6.2 across c and 2.0 along c). The plasmon is given for light polarised across c, where the crystal conducts best. With the transitions between bands, the lowest plasmon lies at 2.44 eV, where that polarisation's ε₁ rises through zero and ε₂, with the free electrons' part, is 3.1. With such a loss a zero counts only if its width is under a fifth of its energy, and this one's width is 0.38 eV. By axis, the lowest plasmons are: 2.44 eV across c and none under 8 eV (a zero at 0.49 eV is too damped) along c.", "Up to 8 eV, the mean ε₂ of the transitions between bands has a local peak of 13 at 3.2 eV. For light polarised across c, the ε₂ of the transitions between bands is already over 1 at 0.3 eV, the lowest energy that is looked at, so no onset is given. It is over 1 at the plasmon, so no clear window, in which it would stay under 1, opens there.", "At 633 nm, by axis, ε is −6.1 + 3.2i across c and 9.3 + 4.3i along c. Depending on the polarisation, it reflects 72% across c and 29% along c, a contrast of 44 points by the unrounded values.", "Between 0.5 and 5 eV, a small sphere of it in water absorbs with its most prominent peak at 2.24 eV, where its cross-section for each volume is 49 μm² per μm³ and ε is −3.0 + 3.4i for the polarisation that absorbs most. By 5 eV that cross-section has risen further, to 79. The sphere's plasmon needs ε₁ near −3.5 and a small ε₂.", "From 1.47 eV to 2.18 eV the crystal is hyperbolic: ε₁ is negative for one polarisation and positive for another, and in both larger in size than ε₂. The loss matters least at 1.76 eV, where ε is −11 + 2.5i across c and 7.1 + 1.9i along c. Its lower end is set by the positive ε₁, and just beyond it ε is 2.2 + 2.3i along c. Its upper end is set by the negative ε₁, and just beyond it ε is −3.6 + 3.6i across c."]}, "run_times": {"this_property": ["r²SCAN+rVV10 single point with independent-particle optics (8 atoms, 294 k-points, 147-point k-mesh for the optics, 130 bands, k·p interpolation between the k-points): 60 s on 4 vCPUs (AMD EPYC)."]}}